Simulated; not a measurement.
{"formula": "Sc6CO3N2", "space_group": "C2/m", "property": "Bader charges", "method": {"name": "r²SCAN, with Bader's analysis of the density", "program": "our DFT code", "known_error": "In our tests on over 100 crystals, our DFT code's and VASP's mean charges of an element differed by 0.01 e in the median, and by about 0.3 e at most, in perchlorates, where our DFT code's match a calculation with all the electrons."}, "notes": ["A Bader charge is not an oxidation state: in a salt it's usually smaller, and in an alloy it also counts how the atoms share the space.", "Our own script averages the atoms' charges, and gives any maximum of the density on a bond between two like atoms of a non-metal or metalloid to those atoms.", "Electrons between the atoms, as in an electride, count as an atom's unless the density has a maximum there."], "values": {"mean_charges_e": {"Sc": 1.78, "C": -2.21, "O": -1.52, "N": -1.95}, "mean_basin_volumes_Å3": {"Sc": 9.1, "C": 15.5, "O": 13.0, "N": 13.9}}, "structure": {"cell": {"a": 5.509, "b": 9.544, "c": 5.518, "beta": 109.42}, "sites": [["Sc", "4i", 0.2533, 0, 0.7605], ["Sc", "8j", 0.2462, 0.1665, 0.2391], ["C", "2a", 0, 0, 0], ["O", "2d", 0, 0.5, 0.5], ["O", "4h", 0, 0.167, 0.5], ["N", "4g", 0, 0.3334, 0]], "relaxed_in": "r²SCAN", "starting_structure": "a calculated one from the Alexandria database"}, "ground_state": {"method": "r²SCAN", "program": "our DFT code", "energy_above_hull_meV_per_atom": 0, "magnetic_order": "none"}, "run_times": {"this_property": ["Our DFT code, r²SCAN single point with Bader charges (12 atoms, 9×9×9 k-mesh): 15 s on 16 vCPUs (AMD EPYC)."]}}